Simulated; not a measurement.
{"formula": "Na2CuP2O7", "space_group": "P2_1/c", "property": "electric field gradients and quadrupole couplings", "method": {"name": "r²SCAN+U (U = 3 eV on Cu)", "program": "dft", "known_error": "In our tests on 74 crystals, none a known magnet or with a U, 83 quadrupole couplings lay typically 10% from the measured ones, but small ones can be far off, and in four salts with nearly degenerate d orbitals Fe's Mössbauer splittings were mostly 1.6 to 3 times too large."}, "notes": ["The gradients are for atoms at rest. Vzz is the tensor's principal value of largest size. A coupling is the size of eQVzz/h, for the isotope's tabulated quadrupole moment Q (Stone, IAEA, INDC(NDS)-0833, 2021). A site's number counts its element's sites in the structure's order.", "The gradients are those of the magnetic state, whose order, uneven filling of the orbitals or slight distortion can give a site a gradient or an asymmetry that the structure's symmetry forbids. Where it makes a site's atoms differ, the largest is given. An NQR line leaves out the hyperfine field of that order, which would split it.", "The remaining notes are on the crystal's structure and ground state.", "In our tests on ten oxides and oxychlorides of divalent Cu, the gap in r²SCAN with a U missed measured ones by 0.4 eV on average, and was from 1.0 too narrow to 0.4 too wide.", "r²SCAN+U can choose the wrong magnetic order, or give one to a crystal that really has none."], "caution": "Some of these results are doubtful; see the notes after them.", "values": {"sites": {"Na1": {"Vzz_1e21_V_per_m2": -0.85, "asymmetry": 0.85, "isotope": "23Na", "quadrupole_coupling_size_MHz": 2.15, "highest_NQR_line_MHz": 1.2}, "Na2": {"Vzz_1e21_V_per_m2": 0.25, "asymmetry": 0.73, "isotope": "23Na", "quadrupole_coupling_size_MHz": 0.628, "highest_NQR_line_MHz": 0.34}, "Cu": {"Vzz_1e21_V_per_m2": -16.0, "asymmetry": 0.45, "Vzz_axis": "at 77° to its shortest bond (to O)", "isotope": "63Cu", "quadrupole_coupling_size_MHz": 85.3, "highest_NQR_line_MHz": 44.1}, "P1": {"Vzz_1e21_V_per_m2": 6.31, "asymmetry": 0.64}, "P2": {"Vzz_1e21_V_per_m2": 5.25, "asymmetry": 0.41}, "O1": {"Vzz_1e21_V_per_m2": 7.64, "asymmetry": 0.06, "isotope": "17O", "quadrupole_coupling_size_MHz": 4.73, "highest_NQR_line_MHz": 1.42}, "O2": {"Vzz_1e21_V_per_m2": 8.52, "asymmetry": 0.42, "isotope": "17O", "quadrupole_coupling_size_MHz": 5.27, "highest_NQR_line_MHz": 1.53}, "O3": {"Vzz_1e21_V_per_m2": 11.9, "asymmetry": 0.66, "isotope": "17O", "quadrupole_coupling_size_MHz": 7.34, "highest_NQR_line_MHz": 2.05}, "O4": {"Vzz_1e21_V_per_m2": 8.71, "asymmetry": 0.74, "isotope": "17O", "quadrupole_coupling_size_MHz": 5.39, "highest_NQR_line_MHz": 1.49}, "O5": {"Vzz_1e21_V_per_m2": 9.03, "asymmetry": 0.48, "isotope": "17O", "quadrupole_coupling_size_MHz": 5.59, "highest_NQR_line_MHz": 1.61}, "O6": {"Vzz_1e21_V_per_m2": 9.08, "asymmetry": 0.46, "isotope": "17O", "quadrupole_coupling_size_MHz": 5.62, "highest_NQR_line_MHz": 1.62}, "O7": {"Vzz_1e21_V_per_m2": 7.85, "asymmetry": 0.29, "isotope": "17O", "quadrupole_coupling_size_MHz": 4.86, "highest_NQR_line_MHz": 1.43}}}, "structure": {"cell": {"a": 5.092, "b": 13.436, "c": 9.953, "beta": 117.87}, "sites": [["Na", "4e", 0.0801, 0.2087, 0.3472], ["Na", "4e", 0.4133, 0.1118, 0.1316], ["Cu", "4e", 0.446, 0.1584, 0.7429], ["P", "4e", 0.0213, 0.5365, 0.7268], ["P", "4e", 0.2286, 0.6802, 0.9564], ["O", "4e", 0.0853, 0.5679, 0.2876], ["O", "4e", 0.0782, 0.2241, 0.5851], ["O", "4e", 0.1742, 0.5646, 0.9079], ["O", "4e", 0.2277, 0.1148, 0.8513], ["O", "4e", 0.2626, 0.5512, 0.6775], ["O", "4e", 0.3555, 0.7261, 0.858], ["O", "4e", 0.4363, 0.6865, 0.1239]], "relaxed_in": "r²SCAN+U (U = 3 eV on Cu)", "starting_structure": "a measured one from the Crystallography Open Database"}, "ground_state": {"method": "r²SCAN+U", "program": "dft", "energy_above_hull_meV_per_atom": 0, "magnetic_order": "ferromagnetic", "kind_of_order_is_decided_in_this_method": false}, "notes_on_the_results": {"notes": ["By Löwdin's projections, Cu's d orbitals hold 9.24 electrons, and dxy + dx²−y² − (dxz + dyz)/2 − dz² is −0.68, with z along the axis of Vzz. These counts move charge from anions to cations, so they compare only between sites with like neighbours, and to about 0.03 electron. A positive imbalance makes Vzz more positive, but uneven p orbitals, which aren't counted, often outweigh it.", "Where the asymmetry is near 1, Vzz's sign and axis say little.", "The remaining notes are on the crystal's structure and ground state.", "The magnetic order is undecided, since the lowest states are too close to rank with confidence.", "The gap depends on the order: in r²SCAN+U and on the same k-points, another state, with opposed spins and no net moment, has a gap that is 0.13 eV wider.", "The electrons with a U may settle in several states, and this is the lowest that a search found in this cell."]}, "run_times": {"this_property": ["r²SCAN+U single point with electric field gradients (48 atoms, 72 k-points, spin-polarised): 1.9 min on 16 vCPUs (AMD EPYC).", "r²SCAN+U single point (48 atoms, 72 k-points, spin-polarised): 1.7 min on 16 vCPUs (AMD EPYC).", "Together these used 57 vCPU-minutes."]}}